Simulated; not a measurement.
{"formula": "Sr5Bi2Te2S6", "space_group": "P-3m1", "property": "surface energy and band edges", "of": {"face": "(0 0 0 1)", "termination": "Te, with Bi at 1.77 Å beneath it as cut"}, "method": {"name": "r²SCAN+rVV10 on a slab, with HSE06 for the band edges that are marked so", "program": "dft", "known_error": "In our tests on ten faces, ionisation energies were on average 0.4 eV off in HSE06 and 0.8 in r²SCAN, and up to 1.1 and 1.7 too low (MgO), and seven faces' affinities 0.3 and 0.4 eV off on average, and up to 0.9 and 1.2; the surface energy is untested."}, "notes": ["Layers, chains or molecules can stay where the learned potential left them, with forces under the limit, so the outer atoms' moves are unsure.", "The cut breaks no bond between nearest neighbours.", "The slab is bare and stoichiometric. A learned potential (PET-OMat) chose its cut and starting positions, from which r²SCAN+rVV10 relaxed it, with its middle held. A reconstruction may have been missed.", "The remaining notes are on the crystal's structure and ground state.", "The ground state's two gaps alone don't show whether spin–orbit coupling has inverted the bands.", "Without spin–orbit coupling, the gap in r²SCAN+rVV10 of a compound of Pb, Bi or Po can be far wider than the real one, as it is in PbTe and Bi₂Te₃.", "With spin–orbit coupling a gap in r²SCAN+rVV10 is usually too narrow, unless the bands are inverted, so it needn't be nearer the real one than the gap without."], "caution": "Some of these results are doubtful; see the notes after them.", "structure": {"cell": {"a": 4.259, "c": 27.577}, "sites": [["Sr", "1a", 0, 0, 0], ["Sr", "2d", "1/3", "2/3", 0.1258], ["Sr", "2d", "1/3", "2/3", 0.7483], ["Bi", "2c", 0, 0, 0.3782], ["Te", "2d", "1/3", "2/3", 0.5577], ["S", "2c", 0, 0, 0.1887], ["S", "2d", "1/3", "2/3", 0.3132], ["S", "2d", "1/3", "2/3", 0.9371]], "relaxed_in": "r²SCAN+rVV10", "starting_structure": "a calculated one, made by putting other elements into a structure from the Materials Project or the Crystallography Open Database and relaxing it with the learned potential PET-OMat", "slab": {"atoms": 30, "thickness_A": 55.2, "surface_cell": {"a": 4.26, "b": 4.26, "gamma": 120.0}}}, "values": {"surface_energy_J_per_m2": 0.15, "cleavage_energy_meV_per_A2": 18.3, "ionisation_energy_eV": 5.43, "electron_affinity_eV": 4.07, "ionisation_energy_hse06_eV": 5.57, "electron_affinity_hse06_eV": 3.97, "gap_at_face_eV": 1.36, "tensile_surface_stress_averaged_over_directions_N_per_m": 0.1, "outer_atoms_move_out_from_slab_middle_A": {"Te": 0.01}}, "ground_state": {"method": "r²SCAN+rVV10", "program": "dft", "energy_above_hull_meV_per_atom": 9, "magnetic_order": "none"}, "notes_on_the_results": {"notes": ["The values leave out spin–orbit coupling, which takes the crystal's gap from 1.36 to 0.47 eV, and can move both band edges. If it inverts the bands, the real face may have states that cross the gap."]}, "run_times": {"this_property": ["The learned potential PET-OMat, first guess at the structure, which DFT may not use (15 atoms): 10 s on 4 vCPUs (AMD EPYC).", "The learned potential PET-OMat, screening and relaxations of candidate slabs (at most 128 atoms, 15 faces): 8.1 min on 16 vCPUs (AMD EPYC).", "r²SCAN+rVV10 relaxation in a fixed cell, 2 runs (16 k-points, cell with vacuum): 10 s (15 atoms, 4 steps) and 12 s (30 atoms, 2 steps) on 16 vCPUs (AMD EPYC).", "r²SCAN+rVV10 single point, 3 runs (15 atoms): from 9 s (25 k-points) to 12 s (25 k-points, cell with vacuum) on 4 vCPUs (AMD EPYC), summing to 30 s.", "r²SCAN+rVV10 single point (30 atoms, 25 k-points, cell with vacuum): 12 s on 16 vCPUs (AMD EPYC).", "r²SCAN+rVV10 single point with band energies (30 atoms, 25 k-points, bands at 16 k-points, cell with vacuum): 20 s on 16 vCPUs (AMD EPYC).", "r²SCAN+rVV10 single point with band energies, 2 runs (15 atoms, bands at 1 k-point): 10 s (25 k-points) and 12 s (49 k-points) on 4 vCPUs (AMD EPYC).", "HSE06 single point (15 atoms, 49 k-points): 27 s on 16 vCPUs (AMD EPYC).", "HSE06 single point (15 atoms, 9 k-points, cell with vacuum): 15 s on 16 vCPUs (AMD EPYC).", "Together these used 2.6 vCPU-hours."]}}